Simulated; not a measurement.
{"formula": "Mg6PdSn", "space_group": "P4/mmm", "property": "Bader charges", "method": {"name": "r²SCAN, with Bader's analysis of the density", "program": "our DFT code", "known_error": "In our tests on over 100 crystals, our DFT code's and VASP's mean charges of an element differed by 0.01 e in the median, and by about 0.3 e at most, in perchlorates, where our DFT code's match a calculation with all the electrons."}, "notes": ["Sites are numbered by element in the order of the structure's list, and are given only where an element's atoms differ by 0.05 e or more.", "A Bader charge is not an oxidation state: in a salt it's usually smaller, and in an alloy it also counts how the atoms share the space.", "Our own script averages the atoms' charges, and gives any maximum of the density on a bond between two like atoms of a non-metal or metalloid to those atoms.", "Electrons between the atoms, as in an electride, count as an atom's unless the density has a maximum there.", "The values leave out spin–orbit coupling."], "structure": {"cell": {"a": 4.325, "c": 8.592}, "sites": [["Mg", "1a", 0, 0, 0], ["Mg", "1b", 0, 0, 0.5], ["Mg", "4i", 0, 0.5, 0.2306], ["Pd", "1c", 0.5, 0.5, 0], ["Sn", "1d", 0.5, 0.5, 0.5]], "relaxed_in": "r²SCAN", "starting_structure": "a calculated one from the Alexandria database"}, "values": {"mean_charges_e": {"Mg": 1.31, "Pd": -4.85, "Sn": -3.01}, "charges_of_unlike_sites_e": {"Mg1": 1.37, "Mg2": 1.21, "Mg3": 1.32}, "mean_basin_volumes_Å3": {"Mg": 8.7, "Pd": 57.7, "Sn": 51.1}}, "ground_state": {"method": "r²SCAN", "program": "our DFT code", "energy_above_hull_meV_per_atom": 80, "magnetic_order": "none"}, "run_times": {"this_property": ["Our DFT code, r²SCAN single point with Bader charges (8 atoms, 512 k-points): 39 s on 4 vCPUs (AMD EPYC)."]}}